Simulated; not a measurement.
{"formula": "Mn3FeS4", "space_group": "P-43m", "property": "refractive index and optical absorption", "method": {"name": "r²SCAN by independent particles, moved to HSE06's gap, without excitons, local fields, phonons or spin–orbit coupling", "program": "dft", "known_error": "We have no test on magnets, and in our tests on 54 other crystals with direct gaps over 1.2 eV, it missed the refractive index measured below the gap by 3% on average."}, "notes": ["HSE06 can open a false gap in a magnetic chalcogenide, pnictide or intermetallic compound of V, Cr, Fe, Co or Ni that is really a metal, or make a real gap far too wide: in one of our tests three times the measured one.", "The onsets share the error of HSE06's gap. In our tests on 44 magnetic insulators of 3d metals, HSE06 missed the measured gap, mostly an edge of absorption, by 0.7 eV on average, and was usually too wide.", "The remaining notes are on the crystal's structure and ground state.", "r²SCAN's large moments can open a gap in a chalcogenide or pnictide of Fe, Co or Ni that is really a metal, as FeSe is, though a real gap may also be over twice as wide.", "r²SCAN can choose the wrong magnetic order, or give one to a crystal that really has none."], "caution": "Some of these results are doubtful; see the notes after them.", "values": {"refractive_index_at_long_wavelengths": 2.29, "electronic_permittivity": 5.22, "refractive_index_at_589_nm": 2.47, "abbe_number": null, "onset_of_direct_absorption_at_1_per_μm_eV": 2.48, "onset_above_band_gap_eV": 0.47, "onset_of_direct_absorption_at_10_per_μm_eV": 2.49, "direct_absorption_at_589_nm_per_μm": 0, "efficiency_of_an_ideal_solar_cell_0.5_μm_thick_by_direct_absorption_percent": 8.1}, "structure": {"cell": {"a": 5.613}, "sites": [["Mn", "3c", 0, 0.5, 0.5], ["Fe", "1b", 0.5, 0.5, 0.5], ["S", "4e", 0.2606, 0.2606, 0.2606]], "relaxed_in": "r²SCAN", "starting_structure": "a calculated one from the Open Quantum Materials Database"}, "ground_state": {"method": "r²SCAN", "program": "dft", "energy_above_hull_meV_per_atom": 91, "magnetic_order": "ferrimagnetic"}, "notes_on_the_results": {"notes": ["Every transition is moved up by 1.82 eV, which makes the least direct gap 2.48 eV, as in HSE06. The band gap in HSE06 is 2.01 eV, and without phonons nothing is absorbed between the two.", "The transition across r²SCAN's least direct gap, at M, is weak: its Kane energy 2|p|²/m is 0.07 eV, as a mean over polarisations. The first transition at that point whose mean Kane energy is 1 eV or more lies 2.28 eV higher. But absorption is strong just above that gap, so the transition across the least direct gap doesn't describe the edge.", "The polarisations' onsets lie close together: their spread, from where one reaches 1 per μm to where all do, is 0.05 eV.", "Up to 9 eV, the mean ε₂, smoothed by 0.1 eV, has 5 peaks, of which the lowest in energy and the most prominent are 2.0 at 2.6 eV, 2.3 at 3.5 eV, 7.5 at 4.8 eV and 5.8 at 5.8 eV.", "The mean index rises by 0.1592 from 656 to 486 nm, for an Abbe number of 9.2, which doesn't count, since the crystal absorbs at or near those wavelengths.", "Sunlight (AM1.5G) offers 14.4 mA/cm² above the band gap of 2.01 eV, of which a film 500 nm thick on a mirror, with no reflection at its front, absorbs 5.2 by direct transitions. With only the radiative loss of a perfect absorber with that gap, a film's efficiency would be 8.1%. With so indirect a gap a real film also absorbs with a phonon's help, as silicon does, and could be far more efficient. That is as uncertain as the absorption near the edge.", "The shift exceeds the gap that it corrects, so the strength of the absorption near the edge is uncertain. Where that absorption is strong, the index is uncertain too, even at long wavelengths. In a magnet one shift for all transitions is crude, and those within an ion's own shell, which colour many such crystals, are missing. Its magnetic order, with its orbitals, has less symmetry than the given structure, and so adds to any difference between polarisations. Domains, or warmth, would average that part out.", "The order of its spins splits polarisations that the given structure makes alike, so the spread of the onsets is unsure, and the birefringence may owe something to that order.", "The remaining notes are on the crystal's structure and ground state.", "In its magnetic order, a distortion strains the crystal by up to 1.4% and shifts atoms by up to 0.02 Å, which is averaged out in the structure that is given."]}, "run_times": {"this_property": ["HSE06 single point with band energies (8 atoms, 36 k-points, bands at 4 k-points, spin-polarised): 25 s on 16 vCPUs (AMD EPYC).", "r²SCAN single point with independent-particle optics (8 atoms, 250 k-points, 97 bands, k·p interpolation between the k-points, spin-polarised): 1.7 min on 4 vCPUs (AMD EPYC).", "r²SCAN single point with independent-particle optics (8 atoms, 250 k-points, 1 k-point for the optics, 33 empty bands, spin-polarised): 73 s on 4 vCPUs (AMD EPYC).", "Together these used 18 vCPU-minutes."]}}